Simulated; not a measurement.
{"formula": "YbPtP", "space_group": "P-6m2", "property": "Bader charges", "method": {"name": "r²SCAN, with Bader's analysis of the density", "program": "our DFT code", "known_error": "In our tests on over 100 crystals, our DFT code's and VASP's mean charges of an element differed by 0.01 e in the median, and by about 0.3 e at most, in perchlorates, where our DFT code's match a calculation with all the electrons."}, "notes": ["A Bader charge is not an oxidation state: in a salt it's usually smaller, and in an alloy it also counts how the atoms share the space.", "Our own script averages the atoms' charges, and gives any maximum of the density on a bond between two like atoms of a non-metal or metalloid to those atoms.", "Electrons between the atoms, as in an electride, count as an atom's unless the density has a maximum there.", "The values leave out spin–orbit coupling.", "The remaining notes are on the crystal's structure and ground state.", "A real form can lie above another if it is made at high pressure or temperature. DFT can also misrank two forms, as r²SCAN puts rutile above anatase, and hcp Co above bcc.", "r²SCAN binds trivalent Yb too weakly, by about 0.6 eV for each Yb atom beyond its usual error, and divalent YbCl₂ by 0.4, in our tests against measurement. It also puts Yb's filled 4f levels too high, which narrows the gap of a compound of divalent Yb or closes it."], "caution": "The crystal's structure or ground state is in some doubt; see the notes after the results.", "structure": {"cell": {"a": 4.072, "c": 3.994}, "sites": [["Yb", "1a", 0, 0, 0], ["Pt", "1d", "1/3", "2/3", 0.5], ["P", "1f", "2/3", "1/3", 0.5]], "relaxed_in": "r²SCAN", "starting_structure": "a calculated one from the Materials Project"}, "values": {"mean_charges_e": {"Yb": 1.61, "Pt": -1.0, "P": -0.61}, "mean_basin_volumes_Å3": {"Yb": 15.0, "Pt": 23.2, "P": 19.2}}, "ground_state": {"method": "r²SCAN", "program": "our DFT code", "energy_above_hull_meV_per_atom": 12, "magnetic_order": "antiferromagnetic"}, "notes_on_the_results": {"notes": ["The remaining notes are on the crystal's structure and ground state.", "The crystal lies 12 meV per atom above another structure of this formula, one from OQMD in space group I4_1md.", "DFT often gives a metal weak moments that the real one lacks, so this one's may not be real.", "Spin–orbit coupling takes the ground state's density of states at the Fermi level from 1.34 to 2.79 per eV per atom. So large a change may come from a sharp peak, and is then unreliable.", "Spin–orbit coupling takes the ground state's largest spin moment from 0.34 to 0.12 μB."]}, "run_times": {"this_property": ["Our DFT code, r²SCAN single point with Bader charges (6 atoms, 720 k-points, spin-polarised): 2.5 min on 4 vCPUs (AMD EPYC)."]}}